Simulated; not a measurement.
{"film": "amorphous In–Zn oxide (In:Zn = 1:3)", "defect": "one added F", "series": "Added F atoms in amorphous In–Zn oxide (In:Zn = 1:3), from site to site", "method": "Plane-wave PAW DFT in our DFT code, at the one k-point (¼, ¼, ¼) and at the film's own fixed lattice. r²SCAN found the structures, with the middle of a smooth cutoff at 330 eV in the searches and then at 540 eV. HSE06, DD-PBE0 and HISS are single points at those structures, at 510 eV. DD-PBE0 has 1/ε∞ = 0.252 of exact exchange, by the film's calculated ε∞, and HISS is a double range-separated hybrid. An even number of electrons was relaxed without spin, and then tested for a lower magnetic state in r²SCAN, but not in the hybrids. \"HSE06, relaxed\" is no single point, but has each structure converged again in HSE06. At each charge DFT relaxed starting structures about the site. Where a first round of those gave a form of the wanted sort, with an even number of electrons, a learned potential proposed more. The lowest form of that sort was taken, which needn't be the lowest in the cell. Where hops were searched, it then settled, step by step, into any lower minimum that it reaches with its charge kept, either over less than 0.2 eV or, if that minimum is no hop away, by a way no higher than its lowest hop. The film wasn't annealed about it. Only the ion F⁻ was searched, between the film's atoms or in the place of an O that it pushes out. The first starts lay within about 3.5 Å of the chosen O, and were followed wherever they relaxed to. A formation energy has the Fermi level at the same method's conduction edge, counts F from ½F₂ at rest, and has Kumagai and Oba's correction for a charge's images. The edges are from a 2×2×2 mesh through Γ. Electrons that spread over more than a quarter of the atoms are the band's, and give no value. Atoms' charges and spins, lengths and harmonic wavenumbers are r²SCAN's, the last with all but the defect's own atoms held. A free energy adds the ideal gases, those atoms' modes and an O₂'s spin states, less the chosen O's three modes for each O of the film that those atoms include or replace, and no other change in the film's vibrations or edges. To see whether the glass itself had relaxed, each of r²SCAN's forms was undone and relaxed, which can miss a gain. A form one hop away wasn't, and may include one. It's the end of a hop that was recorded, and others may end lower. In, Ga and Zn count as bonded to O, F or N within 2.65, 2.35 and 2.5 Å, and to Cl within 0.35 more. Two anions are bonded within 2.1 Å, or 2.3 with Cl. A metal's count of O leaves out an added O₂. Its bond to O is broken or made if it passes that length by 0.15 Å on both sides. Coordinates are in Å from the middle of the defect's anions, or from the O that has most of a lone hole, as are a form's distances to the chosen site and to other forms. The film's change leaves out any atom that is added or taken out, with its bonds.", "film's_making": "The film is modelled by 7 cubic, periodic and stoichiometric cells of 153 atoms, with no surface and no hydrogen of their own. A learned potential cooled each from a melt, at 30 K/ps from 1,900 to 700 K, at no pressure. Most compositions were cooled more slowly, but those like this one then tend to crystallise. 3 more of this film's cells were dropped for beginning to crystallise. r²SCAN relaxed the cells to zero pressure, though a cube keeps a shear stress of about 1 GPa, and aged them: it put a vacancy (neutral, and +2) or a proton at each O, or a hydride beside each metal atom, relaxed, undid that and relaxed again, and kept any form that was over 0.04 eV lower with no O–O or metal–metal bond. A wider search can still find lower ones. A sputtered or ALD film isn't made so, and its structure may differ.", "known_errors": "At 30 sites of ten such defects in three compositions, r²SCAN's search was repeated with up to twice the starts and other random shakes. Of their 55 forms, 51 kept their energy within 0.05 eV. The other four differed by 0.3 to 0.5 eV (20 to 35% of r²SCAN's mean gap), two each way, so a search can miss a lower form. In cells four times as large, relaxed again in r²SCAN at the lower cutoff and with no new search, 55 formation energies moved by 0.13 eV, and 39 levels by 0.12 (root mean squares; both about 9% of that gap). Those of charged added O, of two holes and of two trapped electrons moved by up to 0.5. At the same structures, 16 r²SCAN levels differed in VASP by 0.04 eV, and 47 formation energies by 0.08 (root mean squares; 3 and 6% of that gap).", "lab_check": "No energy or level of this defect in an amorphous film was compared with a measurement, so those and their trends with composition are unchecked. In crystals, the enthalpies of making ZnF₂ and GaF₃ from their metals' oxides and F₂, with O₂ given off, were compared with measured ones, at 298 K and with r²SCAN's harmonic modes. HSE06's were 2.5% off (0.05 eV for each F; a root mean square), within our bar of 0.2 eV, r²SCAN's and DD-PBE0's 3%, and HISS's 6%. HSE06's gap of amorphous InGaZnO₄ is 21% under measured ones, and DD-PBE0's and HISS's are 8 to 9% over.", "cell": {"atoms": "In18 Zn54 O81", "side_Å": 12.27, "film's_density_g/cm³": 6.03}, "site": "cell 2, site 141, an O that was chosen at random, apart from its cell's others", "cell's_gap_eV": {"r²SCAN": 0.87, "HSE06": 1.97, "DD-PBE0": 2.68, "HISS": 2.86, "HSE06, relaxed": 2.02}, "calculated_static_permittivity_in_the_correction": 13.3, "charges": [{"charge": "−1", "starting_structures": "45", "it_is": "a fluoride ion", "its_anions": [{"atom": "F", "its_metals_(and_how_many_O_each_has)": "Zn at 2.05 Å (4 O), Zn at 2.05 Å (4 O), In at 2.19 Å (5 O)", "Bader_charge_e": -0.8}], "from_the_chosen_site_Å": 5.36, "film's_change": {"furthest_move": "O by 0.50 Å", "bonds_made": "1 Zn–O"}, "atoms_within_3.5_Å_xyz": "F 0.00 0.00 0.00; Zn -1.20 -1.11 -1.24; Zn -0.53 -1.06 1.67; In -0.72 1.99 -0.56; O 0.82 2.29 0.90; O -2.22 0.54 -1.24; O 2.31 -0.74 -0.97; O -1.02 -2.48 0.30; Zn 2.35 -1.22 0.83; O 1.35 -0.51 2.39; Zn 0.56 1.39 2.56; O -2.22 -0.21 1.95; O 0.15 -1.09 -2.84; O 0.11 2.17 -2.50; O -2.36 2.43 0.71", "its_own_atoms'_wavenumbers_cm⁻¹": [361, 341, 263], "formation_energy_eV": {"r²SCAN": -2.62, "HSE06": -2.54, "DD-PBE0": -2.87, "HISS": -3.25, "HSE06, relaxed": -2.56}, "of_which_the_images'_correction_in_r²SCAN_eV": 0.1, "to_add_for_a_free_energy_eV": {"against": "1 bar of F₂", "100 °C": 0.34, "250 °C": 0.47}}], "note_on_the_runs": "A run of rough relaxations has up to four, with the time of all and the steps of the longest.", "run_times": ["rough r²SCAN relaxations of a search, in our DFT code, 13 runs (153 to 154 atoms): 75 to 684 s each on 4 vCPUs (AMD EPYC, Intel Xeon).", "relaxations with a learned potential, and not DFT (154 atoms): 8 s on one shared H100.", "r²SCAN relaxation and single point, in our DFT code (154 atoms): 212 s on 8 vCPUs (AMD EPYC).", "single points in HSE06, DD-PBE0, HISS, with the search for lower states, in our DFT code (154 atoms): 72 s on one H100.", "HSE06 relaxation and single point, in our DFT code (154 atoms): 38 s on one H100.", "r²SCAN force constants by finite differences, in our DFT code, 2 runs (153 to 154 atoms): 167 to 429 s each on 8 vCPUs (AMD EPYC, Intel Xeon).", "the molecule F₂ in each method, with its modes, in our DFT code (2 atoms): 129 s on 8 vCPUs (AMD EPYC).", "rough r²SCAN relaxations of a search, in our DFT code (153 atoms): 42 s on 8 vCPUs (AMD EPYC).", "r²SCAN relaxation and single point, in our DFT code (153 atoms): 11 s on one H200.", "single points in HSE06, DD-PBE0, HISS, with the search for lower states, in our DFT code (153 atoms): 33 s on one H200.", "HSE06 relaxation and single point, in our DFT code (153 atoms): 19 s on one H200.", "single points in r²SCAN, HSE06, DD-PBE0, HISS, with the search for lower states, in our DFT code (153 atoms): 89 s on one H200.", "single points in HSE06, with the search for lower states, in our DFT code (153 atoms): 28 s on one H200."]}